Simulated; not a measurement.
{"formula": "Ca4RhPd2", "space_group": "R-3m", "property": "Bader charges", "method": {"name": "r²SCAN, with Bader's analysis of the density", "program": "our DFT code", "known_error": "In our tests on over 100 crystals, our DFT code's and VASP's mean charges of an element differed by 0.01 e in the median, and by about 0.3 e at most, in perchlorates, where our DFT code's match a calculation with all the electrons."}, "notes": ["A Bader charge is not an oxidation state: in a salt it's usually smaller, and in an alloy it also counts how the atoms share the space.", "Our own script averages the atoms' charges, and gives any maximum of the density on a bond between two like atoms of a non-metal or metalloid to those atoms.", "Electrons between the atoms, as in an electride, count as an atom's unless the density has a maximum there."], "values": {"mean_charges_e": {"Ca": 1.28, "Rh": -1.53, "Pd": -1.8}, "mean_basin_volumes_Å3": {"Ca": 15.2, "Rh": 29.4, "Pd": 39.5}}, "structure": {"cell": {"a": 4.93, "c": 24.09}, "sites": [["Ca", "6c", 0, 0, 0.1225], ["Ca", "6c", 0, 0, 0.3731], ["Rh", "3a", 0, 0, 0], ["Pd", "6c", 0, 0, 0.2519]], "relaxed_in": "r²SCAN", "starting_structure": "a calculated one from the Alexandria database"}, "ground_state": {"method": "r²SCAN", "program": "our DFT code", "energy_above_hull_meV_per_atom": 56, "magnetic_order": "none"}, "run_times": {"this_property": ["Our DFT code, r²SCAN single point with Bader charges (7 atoms, 500 k-points): 14 s on 4 vCPUs (AMD EPYC)."]}}